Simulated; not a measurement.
{"formula": "Ag8GeS6", "space_group": "Pna2_1", "property": "point defect", "of": {"defect": "P on S's site", "site": ["S", "4a", 0.1204, 0.2709, -0.0056]}, "method": {"name": "HSE06 supercell at one k-point, with the atoms held where r²SCAN left them after a search in PBEsol, and corrected for its size", "program": "VASP 6.6.1, with our DFT code for the band gap and the permittivities, and pydefect 0.10.1 for the correction"}, "notes": ["Only the nearest neighbours are listed, so longer bonds may be left out.", "The remaining notes are on the crystal's structure and ground state.", "r²SCAN puts Cu's and Ag's filled d levels too high, so such a compound's gap is typically 0.6 to 1.1 eV too narrow, and can close."], "caution": "Some of these results are doubtful; see the notes after them.", "structure": {"cell": {"a": 15.187, "b": 7.489, "c": 10.618}, "sites": [["Ag", "4a", 0.0137, 0.0175, 0], ["Ag", "4a", 0.059, 0.2337, 0.2236], ["Ag", "4a", 0.0683, 0.5725, 0.9048], ["Ag", "4a", 0.0911, 0.6064, 0.5825], ["Ag", "4a", 0.1324, 0.2698, 0.7582], ["Ag", "4a", 0.2234, 0.0057, 0.9714], ["Ag", "4a", 0.2305, 0.8765, 0.5755], ["Ag", "4a", 0.2407, 0.6353, 0.7945], ["Ge", "4a", 0.1234, 0.7317, 0.2372], ["S", "4a", 0.004, 0.7274, 0.1164], ["S", "4a", 0.1139, 0.8259, 0.7549], ["S", "4a", 0.1204, 0.2709, -0.0056], ["S", "4a", 0.1217, 0.4942, 0.3631], ["S", "4a", 0.1276, 0.9727, 0.3612], ["S", "4a", 0.2402, 0.7286, 0.1125]], "relaxed_in": "r²SCAN", "starting_structure": "a measured one from the Crystallography Open Database"}, "values": {"host_band_gap_eV": 1.53, "stable_charges": null, "transition_levels": [{"charges": "+1/-1", "above_valence_band_eV": null, "below_conduction_band_eV": null}]}, "ground_state": {"method": "r²SCAN", "program": "our DFT code", "energy_above_hull_meV_per_atom": 0, "magnetic_order": "none"}, "notes_on_the_results": {"notes": ["Charges from +1 to −1 were calculated, in a supercell of 120 atoms whose images lie 13.0 Å apart. There, at one mean-value k-point, away from Γ, VASP relaxed twelve defect structures with PBEsol, and then, with r²SCAN, the best at each charge that the defect held. A relaxation stops, often at its first step in the second functional, once it is predicted to gain under 4 meV more in the first or 8 meV in the second, and that gain is counted. One that runs out of steps may have up to 50 meV left. The size correction (after Kumagai and Oba) uses a static permittivity taken as 13.6 to 17.6 by axis. In our DFT code's perturbation theory with r²SCAN a polar vibration is too near zero in frequency to fix the permittivity, and that vibration is taken as real and very soft. Of three sites it is on the one that is lowest at a charge of −1, by 0.03 and 0.05 eV in PBEsol. Its other charges were started only there, and on another site its levels may differ. Of the six sites that S has, only three were calculated.", "VASP then ran HSE06 on two of the defect's structures and on the perfect cell, with the atoms held. Those are the states that were stable in r²SCAN or might become so, and the hybrid hasn't tested any other charge. The valence-band top is the perfect cell's highest level, moved by r²SCAN's step from its k-point to the true top, and the gap of 1.5 eV is HSE06's by our DFT code.", "As the Fermi level rises through the gap, the defect's charge seems to go from +1 to −1. (+1/−1) isn't settled: at a charge of 0, the search for a trapped hole found only one that has at most a quarter of its orbital on any one atom, and whose depth this method can't give. Whatever that state's energy, the charges +1 and −1 cross 0.43 eV above the valence-band top and 1.11 eV below the conduction-band bottom, so the acceptor level is at least that deep. The charge of +1 may not be stable at all, since the state at a charge of 0 may lie lower.", "Counting from the valence-band top, the study from r²SCAN's energies, in the same gap, has (+1/−1) unsettled at 0.68 eV. Not all of that study's levels are settled.", "At a charge of −1, it has 7 Ag at 2.44 to 2.71 Å, where S had 6 Ag at 2.50 to 2.62 Å. At a charge of +1, it has 6 Ag at 2.40 to 2.54 Å, where S had 6 Ag at 2.50 to 2.62 Å."], "on_the_method": {"known_error": "Only two deep acceptors' levels were checked, which were 0.06 and 0.13 eV deeper than measured."}}, "run_times": {"this_property": ["Our DFT code, r²SCAN single point (60 atoms, 12 k-points): 22 s on 16 vCPUs (AMD EPYC).", "Our DFT code, HSE06 single point (60 atoms, 4 k-points): 5.1 min on 32 vCPUs (AMD EPYC).", "Our DFT code, r²SCAN single point with band energies (60 atoms, 16 k-points, bands at 4 k-points): 32 s on 16 vCPUs (AMD EPYC).", "Our DFT code, r²SCAN DFPT Γ-point phonons, permittivity and Born charges with their ground state (60 atoms, 24 k-points, 90-point k-mesh for the density and further k-points of its own for the field's response): 20 min on 32 vCPUs (AMD EPYC).", "pydefect, finite-size charge corrections, 19 runs: 2 to 4 s each on 4 vCPUs, summing to 55 s.", "Its runs, timed or not, include those on the perfect crystal, and the semilocal search for the defect's structures."]}}